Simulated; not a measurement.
{"formula": "PaGeMoO6", "space_group": "P-31c", "property": "orbital make-up of the electronic states", "method": {"name": "r²SCAN+U (U = 2.7 eV on Mo), with Löwdin's projections of the states", "program": "our DFT code", "known_error": "In our tests on eleven compounds of Cr to Ni, VASP's U, which acts on other orbitals than our DFT code's, gave the d states 1 to 9 points more of the valence edge, in one made the lowest empty state another band's, and moved the d states' centre up by up to 0.4 eV and the anion's p down by up to 0.6 in the five where those were compared, while another choice of orbitals often changes a share by 10 to 60% of itself."}, "notes": ["Our DFT code projects the states on free atoms' orbitals, made orthogonal by Löwdin's method, and our own script averages over energy, so counts and shares are approximate.", "A shell's centre is the mean energy of the middle 80% of its filled states, over all its element's atoms, and its marks are the means around their 10% and 90% points. Its count includes its share of the bonds, so a formally empty shell has one too.", "What a shell has below the lowest energy that is counted, as in the 2s bands of N, O and F, is left out, so its count can be short.", "Energies are from the valence-band top, and states are counted down to −12 eV, or −17 for Ge 4s. A shell may have gaps between its marks, so its centre is a mean and needn't be a level. Weight in a distant band can pull a mark far out, and the centre too.", "The U lowers the filled states of the shell that it acts on and raises the empty ones, so these figures depend on its size.", "In reality the 5f states of Pa are much changed by spin–orbit coupling and by correlation, which are left out, so their figures are only a rough guide.", "The shares of the highest filled and the lowest empty state are means over any states that are degenerate with them. Those within 0.3 eV can differ, since a flatter band nearby can outweigh that state.", "The rest of the states lies in shells that aren't named, such as most elements' outer s, or in no orbital, as between the atoms. Most metals' empty p shells aren't projected on, so their neighbours' counts and shares take in part of that weight.", "The d shell of Pa is wide enough to take in part of the neighbours' states, so its weight in the filled states can be too high.", "The remaining notes are on the crystal's structure and ground state.", "Few compounds of Pa have been made, so a missing competing phase is likelier than usual.", "In r²SCAN+U, our DFT code puts Mo₂O₃, of which our lists have no measured sample, 0.2 eV per Mo below a mixture of Mo and MoO₂, with the metal at its fitted energy. VASP, whose U acts on other orbitals, puts it 0.1 eV above. So the energy of a reaction in which trivalent Mo changes its valence is unsure by a few tenths of an eV per Mo, which can bear on the energy above the hull.", "The gap in r²SCAN+U may be too narrow, but a U on Mo or W can also open a gap in a crystal that is really a metal.", "r²SCAN+U can choose the wrong magnetic order, or give one to a crystal that really has none."], "structure": {"cell": {"a": 5.336, "c": 8.78}, "sites": [["Pa", "2c", "1/3", "2/3", 0.25], ["Ge", "2d", "2/3", "1/3", 0.25], ["Mo", "2b", 0, 0, 0], ["O", "12i", 0.0393, 0.3623, 0.6308]], "relaxed_in": "r²SCAN+U (U = 2.7 eV on Mo)", "starting_structure": "a calculated one from the Alexandria database"}, "values": {"filled_shells": {"Pa 6d": {"electrons_per_atom": 1.5, "centre_eV": -4.5, "lower_mark_eV": -6.7, "upper_mark_eV": -1.9}, "Pa 5f": {"electrons_per_atom": 1.5, "centre_eV": -2.78, "lower_mark_eV": -5.2, "upper_mark_eV": -1.0}, "Ge 4s": {"electrons_per_atom": 0.6, "centre_eV": -8.66, "lower_mark_eV": -11.8, "upper_mark_eV": -6.5}, "Ge 4p": {"electrons_per_atom": 0.9, "centre_eV": -5.58, "lower_mark_eV": -6.3, "upper_mark_eV": -3.4}, "Mo 4d": {"electrons_per_atom": 4.0, "centre_eV": -2.52, "lower_mark_eV": -5.5, "upper_mark_eV": -0.3}, "O 2p": {"electrons_per_atom": 4.8, "centre_eV": -3.41, "lower_mark_eV": -6.1, "upper_mark_eV": -1.4}}, "shares_within_0.3_eV_of_the_valence_band_top_percent": {"Mo 4d": 46, "O 2p": 46, "Pa 5f": 4, "Pa 6d": 2, "the rest": 2}, "shares_within_0.3_eV_of_the_conduction_band_bottom_percent": {"Pa 5f": 97, "O 2p": 1, "Mo 4d": 1, "the rest": 1}, "shares_of_the_highest_filled_state_percent": {"O 2p": 53, "Mo 4d": 40, "Pa 6d": 3, "Pa 5f": 2, "the rest": 2}, "shares_of_the_lowest_empty_state_percent": {"Pa 5f": 99, "Mo 4d": 1}}, "ground_state": {"method": "r²SCAN+U", "program": "our DFT code", "energy_above_hull_meV_per_atom": 147, "magnetic_order": "antiferromagnetic"}, "run_times": {"this_property": ["Our DFT code, r²SCAN+U single point with density of states (36 atoms, 45 k-points, 462-point k-mesh for the density of states, spin-polarised): 4.3 min on 16 vCPUs (Intel Xeon)."]}}